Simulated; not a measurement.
{"formula": "NaLiSr2Br6", "space_group": "R3", "property": "spin–orbit splittings at the band edges", "method": {"name": "r²SCAN with spin–orbit coupling", "program": "dft", "known_error": "In our tests on 11 semiconductors with no atom heavier than tellurium, r²SCAN's split-off energies were typically 5% under the measured ones (in Carrier and Wei, arXiv:cond-mat/0403409), while its gaps are usually too narrow, and its spin splittings have had only one test against measurement (Sakano et al., arXiv:1205.3005)."}, "notes": ["The bands, and so the gap, were made self-consistent with spin–orbit coupling, with no atom moved.", "The remaining notes are on the crystal's structure and ground state.", "The gap of a halide in r²SCAN+rVV10 is typically 25 to 35% too narrow, by our tests."], "caution": "Some of these results are doubtful; see the notes after them.", "values": {"r²SCAN_gap_without_the_coupling_eV": 5.26, "r²SCAN_gap_with_the_coupling_eV": 5.12, "valence_top_at": "Γ", "conduction_bottom_at": "Γ", "valence_spin_splitting_meV": 0, "valence_spin_splitting_coefficient_α_eV_Å": "under 0.05", "conduction_spin_splitting_meV": 0, "conduction_spin_splitting_coefficient_α_eV_Å": "under 0.05"}, "structure": {"cell": {"a": 7.382, "c": 19.726}, "sites": [["Na", "3a", 0, 0, 0], ["Li", "3a", 0, 0, 0.4992], ["Sr", "3a", 0, 0, 0.2996], ["Sr", "3a", 0, 0, 0.8014], ["Br", "9b", 0.042, 0.3332, 0.571], ["Br", "9b", 0.0509, 0.6968, 0.0748]], "relaxed_in": "r²SCAN+rVV10", "starting_structure": "a calculated one from the Alexandria database"}, "ground_state": {"method": "r²SCAN+rVV10", "program": "dft", "energy_above_hull_meV_per_atom": 47, "magnetic_order": "none"}, "notes_on_the_results": {"notes": ["Without the coupling, the valence edge at Γ has three levels within 82 meV. With it, the second pair of levels there lies 60 meV lower than the first, and the third 332 meV lower. The closest fit to one threefold level has a split-off energy of 296 meV. That doesn't count as a value, since without the coupling another level lies only 207 meV beyond them, and may be among those pairs.", "Without the coupling, the conduction edge isn't a threefold level that lies clear of the other bands, so it gets no split-off energy.", "Spins at the valence edge: the band's two branches lie within 1 meV of each other. Near Γ they have no splitting that is linear in k, or one with a coefficient under 0.05 eV Å. The fit gives about 0.009, which is too small to be resolved here.", "Spins at the conduction edge: the band's two branches lie within 1 meV of each other. Near Γ they have no splitting that is linear in k, or one with a coefficient under 0.05 eV Å. The fit gives about 0.018, which is too small to be resolved here."]}, "run_times": {"this_property": ["r²SCAN single point, 2 runs (10 atoms): 5 s (3×3×3 k-mesh) and 9 s (5×5×5 k-mesh) on 4 vCPUs (AMD EPYC).", "r²SCAN single point with band energies, 2 runs (10 atoms, 3×3×3 k-mesh): 9 s (bands at 3 k-points) and 20 s (bands at 40 k-points) on 4 vCPUs (Intel Xeon).", "r²SCAN+SOC single point with band energies (10 atoms, 3×3×3 k-mesh, with a search for the band edges over many further k-points): 34 s on 16 vCPUs (Intel Xeon).", "Together these used 12 vCPU-minutes."]}}